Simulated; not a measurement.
{"formula": "C14H9ClF2O2S", "space_group": "P-1", "property": "orbital make-up of the electronic states", "method": {"name": "r²SCAN+rVV10, with Löwdin's projections of the states", "program": "our DFT code", "known_error": "In our tests on 61 crystals, our DFT code and VASP agreed within 0.05 eV on a centre and 1 point on a share nine times in ten, but another choice of orbitals often changes a share by 10 to 60% of itself, and typically moves a centre by 0.1 eV, or by 0.3 for an early metal's d and 0.7 for a metal's p."}, "notes": ["Our DFT code projects the states on free atoms' orbitals, made orthogonal by Löwdin's method, and our own script averages over energy, so counts and shares are approximate.", "A shell's centre is the mean energy of the middle 80% of its filled states, over all its element's atoms, and its marks are the means around their 10% and 90% points. Its count includes its share of the bonds, so a formally empty shell has one too.", "Energies are from the valence-band top, and states are counted down to −12 eV. A shell may have gaps between its marks, so its centre is a mean and needn't be a level. Weight in a distant band can pull a mark far out, and the centre too.", "The shares of the highest filled and the lowest empty state are means over any states that are degenerate with them. Those within 0.3 eV can differ, since a flatter band nearby can outweigh that state.", "The rest of the states lies in shells that aren't named, such as most elements' outer s, or in no orbital, as between the atoms.", "The remaining notes are on the crystal's structure and ground state.", "In a crystal of molecules, the gap in r²SCAN+rVV10 was typically 35 to 45% narrower than by G₀W₀ in our tests."], "caution": "Some of these results are doubtful; see the notes after them.", "structure": {"cell": {"a": 6.825, "b": 7.905, "c": 12.791, "alpha": 98.23, "beta": 93.95, "gamma": 109.53}, "sites": [["C", "2i", 0.0585, 0.0029, 0.3087], ["C", "2i", 0.1209, 0.2572, 0.4621], ["C", "2i", 0.1429, 0.1982, 0.3568], ["C", "2i", 0.1654, 0.8897, 0.299], ["C", "2i", 0.2057, 0.4406, 0.5045], ["C", "2i", 0.2275, 0.0205, 0.9395], ["C", "2i", 0.2345, 0.9102, 0.0137], ["C", "2i", 0.2463, 0.9618, 0.8339], ["C", "2i", 0.2466, 0.33, 0.2988], ["C", "2i", 0.2584, 0.7435, 0.9804], ["C", "2i", 0.2753, 0.7969, 0.8017], ["C", "2i", 0.2814, 0.686, 0.8756], ["C", "2i", 0.3101, 0.571, 0.4468], ["C", "2i", 0.3307, 0.5138, 0.3416], ["H", "2i", 0.0399, 0.1609, 0.5105], ["H", "2i", 0.0878, 0.7478, 0.2626], ["H", "2i", 0.2097, 0.1512, 0.9634], ["H", "2i", 0.2227, 0.9536, 0.0965], ["H", "2i", 0.2921, 0.7555, 0.7195], ["H", "2i", 0.3029, 0.5569, 0.8523], ["H", "2i", 0.3315, 0.9364, 0.3277], ["H", "2i", 0.3763, 0.7137, 0.4836], ["H", "2i", 0.4149, 0.6093, 0.2936], ["O", "2i", 0.2673, 0.2773, 0.7859], ["O", "2i", 0.3222, 0.0465, 0.6472], ["S", "2i", 0.2161, 0.0896, 0.7362], ["Cl", "2i", 0.2633, 0.603, 0.0719], ["F", "2i", 0.187, 0.4933, 0.6073], ["F", "2i", 0.2657, 0.2759, 0.1961]], "relaxed_in": "r²SCAN+rVV10", "starting_structure": "a measured one from the Crystallography Open Database"}, "values": {"filled_shells": {"C 2p": {"electrons_per_atom": 2.8, "centre_eV": -4.65, "lower_mark_eV": -9.5, "upper_mark_eV": -0.7}, "H 1s": {"electrons_per_atom": 0.7, "centre_eV": -5.76, "lower_mark_eV": -9.9, "upper_mark_eV": -3.0}, "O 2p": {"electrons_per_atom": 4.8, "centre_eV": -3.25, "lower_mark_eV": -6.8, "upper_mark_eV": -1.6}, "S 3p": {"electrons_per_atom": 1.8, "centre_eV": -7.08, "lower_mark_eV": -10.5, "upper_mark_eV": -3.9}, "Cl 3p": {"electrons_per_atom": 5.1, "centre_eV": -2.78, "lower_mark_eV": -6.2, "upper_mark_eV": -0.9}, "F 2p": {"electrons_per_atom": 5.3, "centre_eV": -5.53, "lower_mark_eV": -8.7, "upper_mark_eV": -2.8}}, "shares_within_0.3_eV_of_the_valence_band_top_percent": {"C 2p": 79, "F 2p": 17, "O 2p": 2, "Cl 3p": 1, "the rest": 1}, "shares_within_0.3_eV_of_the_conduction_band_bottom_percent": {"C 2p": 80, "S 3p": 4, "O 2p": 3, "Cl 3p": 2, "H 1s": 1, "the rest": 10}, "shares_of_the_highest_filled_state_percent": {"C 2p": 81, "F 2p": 16, "O 2p": 2, "the rest": 1}, "shares_of_the_lowest_empty_state_percent": {"C 2p": 80, "S 3p": 4, "O 2p": 3, "Cl 3p": 2, "H 1s": 1, "the rest": 11}}, "ground_state": {"method": "r²SCAN+rVV10", "program": "our DFT code", "energy_above_hull_meV_per_atom": 309, "magnetic_order": "none"}, "notes_on_the_results": {"notes": ["What a shell has below the lowest energy that is counted, as in the 2s bands of N, O and F, is left out, so its count can be short. That limit may run through a band here, so the marks and centres of S 3p may depend on it.", "The remaining notes are on the crystal's structure and ground state.", "Its volume ends 7% smaller than in the measured structure from which it began. The calculation leaves out thermal and zero-point expansion."]}, "run_times": {"this_property": ["Our DFT code, r²SCAN+rVV10 single point with density of states (58 atoms, 48 k-points, 360-point k-mesh for the density of states): 1.9 min on 16 vCPUs (AMD EPYC)."]}}